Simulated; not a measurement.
{"formula": "LaAlO3", "space_group": "P2_1/c", "property": "electric field gradients and quadrupole couplings", "method": {"name": "r²SCAN", "program": "dft", "known_error": "In our tests on 74 crystals, 83 quadrupole couplings of various elements lay typically 10% from the measured ones, and within 25% four times in five, though small ones can be far off."}, "notes": ["The gradients are for atoms at rest. Vzz is the tensor's principal value of largest size. A coupling is the size of eQVzz/h, for the isotope's tabulated quadrupole moment Q (Stone, IAEA, INDC(NDS)-0833, 2021). A site's number counts its element's sites in the structure's order.", "The remaining notes are on the crystal's structure and ground state.", "The gap in r²SCAN is typically 20 to 30% too narrow, by our tests."], "caution": "Some of these results are doubtful; see the notes after them.", "values": {"sites": {"La1": {"Vzz_1e21_V_per_m2": 9.76, "asymmetry": 0.73, "isotope": "139La", "quadrupole_coupling_size_MHz": 48.6, "highest_NQR_line_MHz": 9.82}, "La2": {"Vzz_1e21_V_per_m2": -16.1, "asymmetry": 0.38, "isotope": "139La", "quadrupole_coupling_size_MHz": 80.0, "highest_NQR_line_MHz": 16.9}, "La3": {"Vzz_1e21_V_per_m2": -17.5, "asymmetry": 0.16, "isotope": "139La", "quadrupole_coupling_size_MHz": 87.3, "highest_NQR_line_MHz": 18.7}, "Al1": {"Vzz_1e21_V_per_m2": -1.43, "asymmetry": 0.91, "Vzz_axis": "at 17° to its shortest bond (to O)", "isotope": "27Al", "quadrupole_coupling_size_MHz": 5.08, "highest_NQR_line_MHz": 1.36}, "Al2": {"Vzz_1e21_V_per_m2": 1.21, "asymmetry": 0.88, "Vzz_axis": "at 82° to its shortest bond (to O)", "isotope": "27Al", "quadrupole_coupling_size_MHz": 4.3, "highest_NQR_line_MHz": 1.16}, "Al3": {"Vzz_1e21_V_per_m2": -2.16, "asymmetry": 0.14, "Vzz_axis": "at 16° to its shortest bond (to O)", "isotope": "27Al", "quadrupole_coupling_size_MHz": 7.64, "highest_NQR_line_MHz": 2.28}, "O1": {"Vzz_1e21_V_per_m2": 1.76, "asymmetry": 0.38, "isotope": "17O", "quadrupole_coupling_size_MHz": 1.09, "highest_NQR_line_MHz": 0.319}, "O2": {"Vzz_1e21_V_per_m2": 1.64, "asymmetry": 0.42, "isotope": "17O", "quadrupole_coupling_size_MHz": 1.02, "highest_NQR_line_MHz": 0.295}, "O3": {"Vzz_1e21_V_per_m2": -1.49, "asymmetry": 0.72, "isotope": "17O", "quadrupole_coupling_size_MHz": 0.923, "highest_NQR_line_MHz": 0.256}, "O4": {"Vzz_1e21_V_per_m2": -1.95, "asymmetry": 0.23, "isotope": "17O", "quadrupole_coupling_size_MHz": 1.21, "highest_NQR_line_MHz": 0.359}, "O5": {"Vzz_1e21_V_per_m2": 2.86, "asymmetry": 0.87, "isotope": "17O", "quadrupole_coupling_size_MHz": 1.77, "highest_NQR_line_MHz": 0.478}, "O6": {"Vzz_1e21_V_per_m2": 2.19, "asymmetry": 0.29, "isotope": "17O", "quadrupole_coupling_size_MHz": 1.36, "highest_NQR_line_MHz": 0.4}, "O7": {"Vzz_1e21_V_per_m2": -1.63, "asymmetry": 0.87, "isotope": "17O", "quadrupole_coupling_size_MHz": 1.01, "highest_NQR_line_MHz": 0.273}, "O8": {"Vzz_1e21_V_per_m2": 3.23, "asymmetry": 0.71, "isotope": "17O", "quadrupole_coupling_size_MHz": 2.0, "highest_NQR_line_MHz": 0.554}, "O9": {"Vzz_1e21_V_per_m2": 2.98, "asymmetry": 0.8, "isotope": "17O", "quadrupole_coupling_size_MHz": 1.85, "highest_NQR_line_MHz": 0.505}}}, "structure": {"cell": {"a": 7.294, "b": 7.887, "c": 16.102, "beta": 96.94}, "sites": [["La", "4e", 0.0293, 0.1257, 0.2566], ["La", "4e", 0.2644, 0.1277, 0.5925], ["La", "4e", 0.2699, 0.6272, 0.5977], ["Al", "4e", 0.2309, 0.1521, 0.9056], ["Al", "4e", 0.2352, 0.5935, 0.9058], ["Al", "4e", 0.4437, 0.627, 0.2972], ["O", "4e", 0.0189, 0.1062, 0.8432], ["O", "4e", 0.0209, 0.644, 0.8464], ["O", "4e", 0.2281, 0.1147, 0.0117], ["O", "4e", 0.2402, 0.631, 0.0127], ["O", "4e", 0.2459, 0.127, 0.3939], ["O", "4e", 0.2914, 0.6246, 0.2037], ["O", "4e", 0.3127, 0.1278, 0.1969], ["O", "4e", 0.4086, 0.0525, 0.8599], ["O", "4e", 0.4133, 0.6912, 0.8596]], "relaxed_in": "r²SCAN", "starting_structure": "a calculated one from the Materials Project"}, "ground_state": {"method": "r²SCAN", "program": "dft", "energy_above_hull_meV_per_atom": 101, "magnetic_order": "none"}, "notes_on_the_results": {"notes": ["By Löwdin's projections, Al1's p orbital along the axis of Vzz holds 0.44 electrons, and the two across it 0.42 each on average; Al2's p orbital along the axis of Vzz holds 0.41 electrons, and the two across it 0.43 each on average; Al3's p orbital along the axis of Vzz holds 0.45 electrons, and the two across it 0.40 each on average. These counts move charge from anions to cations, so they compare only between sites with like neighbours, and to about 0.03 electron. In our tests an imbalance of under 0.2 electron followed the gradient poorly.", "Where the asymmetry is near 1, Vzz's sign and axis say little.", "The remaining notes are on the crystal's structure and ground state.", "The crystal lies 101 meV per atom above another structure of this formula, a measured one (COD 1521190) in space group R-3c."]}, "run_times": {"this_property": ["r²SCAN single point with electric field gradients (60 atoms, 40 k-points): 18 s on 16 vCPUs (AMD EPYC).", "r²SCAN single point (60 atoms, 40 k-points): 69 s on 16 vCPUs (Intel Xeon).", "Together these used 23 vCPU-minutes."]}}